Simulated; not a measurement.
{"formula": "LiFe2Br8", "space_group": "P-1", "property": "relaxed structure and formation energy", "method": {"name": "r²SCAN+U+rVV10 (U = 2.5 eV on Fe)", "program": "dft", "known_error": "On oxides and halides with a U in our tests, it missed measured formation enthalpies by 0.03 eV per atom and volumes by 2% on average. Its competing phases and elements may have used any of our builds. Put on one zero, their energies agreed within 0.13 meV per atom in nine of ten, but about one magnetic run in fifty ended in another state."}, "notes": ["A learned potential took the relaxation's first steps, and DFT finished it. No distortion of lower symmetry was looked for, except any that an order of spins or orbitals brings, so the crystal may be unstable against one.", "The hull is built from a list of measured and predicted phases of these elements, in the same method. Most of those were relaxed by a learned potential and then loosely by DFT, which in a few left the potential's cell as it was.", "The energies of the metals with a U, and of O₂, F₂ and Cl₂, each have a shift that is fitted to measured formation enthalpies.", "A label such as Br1 counts that element's sites, in the structure's order.", "The formation energy is relative to bcc Li, Fe's fitted energy and solid Br₂.", "Its gap is called direct or indirect in the zone of the magnetic cell, which is twice as large as the crystal's primitive cell and folds its bands.", "In our tests on five chlorides and bromides, the gap in r²SCAN with a U was up to 1.5 eV too narrow.", "r²SCAN+U+rVV10 can choose the wrong magnetic order, or give one to a crystal that really has none."], "caution": "Some of these results are doubtful; see the notes after them.", "values": {"formation_energy_eV_per_atom": -0.7, "energy_above_hull_meV_per_atom": 94, "band_gap_eV": 0.59, "gap_is_direct": false, "least_direct_gap_eV": 0.62, "density_g_per_cm3": 3.79, "volume_Å3_per_atom": 30.22, "magnetic_order": "antiferromagnetic", "kind_of_order_is_decided_in_this_method": true, "net_moment_μB_per_formula_unit": 0.0, "dimensions_of_bonding": 1, "is_polar": false, "nearest_neighbours_Å": {"Fe–Br": 2.33, "Li–Br": 2.69}, "neighbours": {"Li": "6 Br (2 at 2.69, 2 at 2.78 and 2 at 2.80 Å) [LiBr₆ octahedron, angles 85 to 95°]", "Fe": "4 Br (2 at 2.33, 1 at 2.34 and 1 at 2.39 Å) [FeBr₄ tetrahedron, angles 102 to 114°]", "Br1": "1 Fe at 2.39 Å", "Br2": "1 Fe at 2.33 Å and 1 Li at 2.78 Å", "Br3": "1 Fe at 2.34 Å and 1 Li at 2.69 Å", "Br4": "1 Fe at 2.33 Å and 1 Li at 2.80 Å"}, "shortest_distances_of_other_pairs_Å": {"Li–Fe": 3.4}, "lowest_mixture_of_other_formulas": [{"formula": "FeBr3", "space_group": "R-3", "share_of_atoms": 0.727, "formation_energy_eV_per_atom": -0.658, "structure_is_from": "the Materials Project"}, {"formula": "LiBr", "space_group": "Fm-3m", "share_of_atoms": 0.182, "formation_energy_eV_per_atom": -1.736, "structure_is_from": "the Materials Project"}, {"formula": "Br2", "share_of_atoms": 0.091}], "energy_above_that_mixture_meV_per_atom": 94}, "structure": {"cell": {"a": 6.322, "b": 6.703, "c": 7.939, "alpha": 91.05, "beta": 96.1, "gamma": 96.2}, "sites": [["Li", "1a", 0, 0, 0], ["Fe", "2i", 0.3437, 0.8186, 0.7503], ["Br", "2i", 0.1956, 0.6308, 0.499], ["Br", "2i", 0.2325, 0.6711, 0.9937], ["Br", "2i", 0.2337, 0.141, 0.7547], ["Br", "2i", 0.29, 0.1687, 0.2688]], "relaxed_in": "r²SCAN+U+rVV10 (U = 2.5 eV on Fe)", "before_relaxation": {"source": "a calculated one from the Alexandria database", "space_group": "C2/m", "cell": {"a": 11.358, "b": 11.282, "c": 6.519, "beta": 98.41}, "sites": [["Li", "2a", 0, 0, 0], ["Fe", "4i", 0.2104, 0, 0.6824], ["Br", "4i", 0.2175, 0, 0.3303], ["Br", "4i", 0.4126, 0, 0.8116], ["Br", "8j", 0.1132, 0.165, 0.798]]}}, "notes_on_the_results": {"notes": ["The crystal's relaxation began in space group C2/m with 11 atoms in the primitive cell, and didn't keep that symmetry.", "Through its 6 Br, Li shares edges with 2 Fe, and corners with 2 Fe. Through its 4 Br, Fe shares an edge with 1 Li, and a corner with 1 Li.", "The strongest bonds, judged by their lengths, form chains, and the shortest contact between those is Br–Br at 2.87 Å.", "Another structure of this formula, one from Alexandria in space group C2/m, lies 5 meV per atom above the crystal, which counts as a tie, and its volume is about 4% larger.", "The pattern of the opposed spins is in doubt, since the order that was lowest in rougher runs seems to lack a change of structure by which the ground state gained.", "Occupations of the d shells' natural orbitals, out of 1 for each spin, with U = 2.5 eV on Fe: Fe, majority 1.00 × 4, 0.99 and minority 0.30, 0.29, 0.23, 0.14, 0.12."]}, "run_times": {"relaxation_and_ground_state": ["The learned potential PET-OMat, first guess at the structure, which DFT may not use (11 atoms): 9 s on 4 vCPUs (AMD EPYC).", "r²SCAN+U+rVV10 single point, 4 runs (11 atoms): from 10 s (30 k-points, spin-polarised) to 25 s (24 k-points, spin-polarised) on 4 vCPUs, summing to 62 s.", "r²SCAN+U+rVV10 single point, 37 runs (spin-polarised): from 8 s (11 atoms, 72 k-points, light settings) to 48 s (22 atoms, 36 k-points, light settings) on 16 vCPUs, summing to 9.2 min.", "r²SCAN+U+rVV10 search for the lowest filling of the orbitals (11 atoms, 8 k-points, spin-polarised, light settings): 95 s on 4 vCPUs (Intel Xeon).", "r²SCAN+U+rVV10 relaxation, 7 runs (spin-polarised): from 12 s (11 atoms, 60 k-points, 2 steps) to 2.0 min (22 atoms, 64 k-points, 13 steps) on 16 vCPUs (AMD EPYC), summing to 4.6 min.", "r²SCAN+U+rVV10 single point with band energies, 3 runs (22 atoms, 64 k-points, spin-polarised): from 30 s (bands at 30 k-points) to 44 s (bands at 69 k-points) on 16 vCPUs (AMD EPYC), summing to 1.9 min.", "Together these used 4.4 vCPU-hours."]}}